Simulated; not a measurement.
{"material": "amorphous Al₆₃Sr₃₇ oxide", "family": "silicate glasses and oxynitrides", "design": {"base": "Al", "second": "Sr", "second_percent": 37, "third": null, "third_percent": 0, "fourth": null, "fourth_percent": 0, "nitrogen": 0}, "nominal_atomic_percent": {"Al": 27.21, "O": 56.8, "Sr": 15.98}, "method": "One cell of this glass, which learned potentials quenched from the melt and DFT then relaxed. One cell's values scatter about the glass's. Springs kept the hot anions from pairing. So fast a quench leaves more disorder than a real glass has, and the composition may really crystallise or unmix. VASP then calculated the cells in r²SCAN+rVV10 at one k-point, without spin. A cell counts as relaxed if no force is over 0.15 eV/Å. A learned potential proposes how the ions follow a strain or a field, and directions in which it slides are pinned. That can leave one cell's modulus a fifth too high. The moduli are Voigt's averages, an upper bound. Neighbours are counted within 1.32 times the cation's usual distance to its three nearest anions, and their means are over the cations. The mean bond length averages each kind of bond's median. The formation energy is from the elements' crystals and molecules, whose runs had their own cutoff and k-meshes, with no correction. The electrons' responses are plain r²SCAN's. The spectrum is of independent electrons on a finer mesh, with the empty bands raised by HSE06's shift. Tauc's line is fitted where α is 30,000 to 200,000 per cm, and no gap is given where it ends well below the cells' lowest transitions. The index is at 633 nm, from ε∞ in a finite field, with that spectrum's dispersion.", "check_against_measurements": {"summary": "Against measurements on dense films and bulk glasses of oxides and oxynitrides, this method's mean error, and its root-mean-square error in a change, were: density 1% low and 5% (45 cases); Young's modulus 18% low and 21% (29 cases); index 1% high and 3% (34 cases); dielectric constant κ 3% low and 37% (76 cases); Tauc gap 13% low and 23% (31 cases, and 1 with no value). Over amorphous materials of all sorts, they were 1% high and 2% for 50 bond lengths, and 1% high and 13% for 53 coordination numbers. No formation energy or thermal conductivity was compared.", "properties": {"density": {"bar": "met", "least_change_taken_as_resolved": "12%"}, "Young's modulus": {"bar": "missed, with an error in a change of 21% (23% among films), against a bar of 11% and 64% for predicting no change", "least_change_taken_as_resolved": "26%"}, "refractive index": {"bar": "missed, with an error in a change of 4.1% among films, against a bar of 3.5% and 19% for predicting no change", "least_change_taken_as_resolved": "7%"}, "dielectric constant κ": {"bar": "missed, with an error in a change of 37% (45% among films), against a bar of 15% and 90% for predicting no change", "least_change_taken_as_resolved": "45%"}, "Tauc gap": {"bar": "missed, with an error in a change of 23%, against a bar of 9% and 39% for predicting no change", "least_change_taken_as_resolved": "26%"}, "mean bond length": {"bar": "missed, with an error in a change of 2.7% among films, against a bar of 2% and 22% for predicting no change", "least_change_taken_as_resolved": "4%"}, "mean coordination number": {"bar": "missed, with an error in a change of 13% (15% among films), against a bar of 10% and 69% for predicting no change", "least_change_taken_as_resolved": "17%"}}}, "atoms_in_the_cell": {"Al": 26, "O": 55, "Sr": 16}, "density_g_per_cm3": 3.509, "youngs_modulus_gpa": 75.192, "mean_coordination": 5.0, "mean_bond_length_angstrom": 2.165, "formation_energy_ev_per_atom": -3.247, "bulk_modulus_gpa": 64.262, "shear_modulus_gpa": 28.809, "failures": [], "structure_from_the_learned_potential": {"cubic_cell_side_angstrom": 11.213, "positions_angstrom": {"Al": [[6.708, 4.261, 5.843], [1.824, 2.755, 8.952], [10.672, 8.858, 0.396], [3.974, 6.088, 5.36], [3.568, 0.939, 10.97], [5.348, 7.016, 2.811], [6.401, 1.939, 1.04], [8.464, 4.052, 0.353], [0.28, 5.776, 0.3], [4.38, 3.686, 9.557], [10.552, 3.336, 9.568], [1.497, 9.451, 6.749], [10.519, 8.37, 5.018], [2.333, 1.012, 6.324], [5.954, 6.228, 11.098], [6.09, 8.003, 8.837], [8.614, 6.877, 6.771], [2.162, 10.229, 1.403], [7.397, 2.397, 9.175], [10.67, 0.113, 5.839], [7.545, 1.257, 6.667], [6.878, 4.238, 2.788], [0.656, 2.224, 4.026], [3.509, 3.839, 6.514], [3.971, 8.336, 7.592], [10.899, 10.563, 2.899]], "O": [[3.654, 9.398, 1.622], [10.378, 7.103, 0.68], [10.008, 6.224, 7.581], [6.9, 0.863, 2.334], [10.209, 4.405, 11.0], [8.985, 8.398, 5.943], [4.189, 7.711, 5.969], [1.151, 9.324, 0.265], [5.948, 8.578, 3.298], [10.41, 7.064, 3.919], [1.344, 10.095, 2.928], [7.566, 5.515, 0.037], [5.643, 3.327, 1.893], [3.187, 3.899, 8.234], [7.577, 7.654, 8.003], [4.87, 6.788, 1.153], [0.817, 1.175, 5.447], [10.38, 10.143, 4.547], [4.54, 7.169, 8.765], [0.048, 10.388, 7.212], [6.673, 5.917, 3.038], [6.501, 7.889, 10.526], [7.804, 5.586, 5.965], [3.57, 2.196, 5.909], [9.195, 0.96, 6.116], [7.487, 0.767, 8.392], [7.59, 2.561, 11.033], [3.888, 6.378, 3.64], [8.453, 3.86, 2.087], [0.418, 2.043, 10.051], [2.065, 2.899, 3.279], [10.697, 3.428, 4.485], [5.0, 4.745, 6.007], [9.906, 9.652, 1.78], [6.373, 0.396, 5.721], [5.673, 2.704, 9.004], [4.824, 4.997, 10.551], [8.964, 3.192, 8.943], [9.978, 9.193, 10.037], [3.109, 2.647, 10.395], [2.525, 5.18, 5.854], [0.482, 3.845, 8.325], [2.281, 0.676, 0.902], [5.441, 9.359, 7.84], [0.961, 8.221, 5.652], [1.261, 6.31, 10.212], [5.211, 0.96, 0.267], [2.306, 8.655, 8.078], [2.771, 10.525, 6.08], [10.913, 1.134, 2.89], [6.809, 3.395, 4.318], [7.328, 2.979, 6.858], [3.46, 10.814, 9.871], [1.182, 5.012, 1.538], [2.128, 1.311, 8.009]], "Sr": [[3.576, 4.603, 1.533], [8.689, 7.203, 2.45], [3.032, 8.878, 3.999], [9.09, 6.813, 9.801], [1.044, 10.847, 9.545], [5.914, 9.932, 1.193], [0.868, 5.341, 3.894], [1.227, 6.179, 7.87], [6.552, 9.179, 5.525], [4.836, 0.481, 8.1], [5.056, 1.694, 3.954], [0.82, 2.542, 1.149], [8.914, 9.965, 8.174], [8.707, 1.875, 3.594], [9.731, 3.887, 6.644], [3.077, 7.903, 10.719]]}}, "structure_relaxed_by_dft": {"cubic_cell_side_angstrom": 11.218, "positions_angstrom": {"Al": [[6.714, 4.269, 5.852], [1.801, 2.751, 8.948], [10.684, 8.836, 0.4], [3.972, 6.089, 5.368], [3.547, 0.934, 10.963], [5.352, 7.022, 2.815], [6.389, 1.95, 1.051], [8.465, 4.035, 0.336], [0.261, 5.771, 0.312], [4.355, 3.682, 9.57], [10.542, 3.356, 9.566], [1.508, 9.448, 6.748], [10.53, 8.388, 5.018], [2.333, 1.015, 6.322], [5.944, 6.208, 11.1], [6.101, 7.991, 8.833], [8.627, 6.894, 6.767], [2.158, 10.209, 1.392], [7.388, 2.42, 9.181], [10.683, 0.12, 5.848], [7.561, 1.266, 6.681], [6.901, 4.253, 2.795], [0.676, 2.23, 4.021], [3.515, 3.838, 6.522], [3.976, 8.336, 7.599], [10.923, 10.57, 2.907]], "O": [[3.666, 9.41, 1.619], [10.362, 7.094, 0.695], [10.027, 6.246, 7.568], [6.902, 0.876, 2.343], [10.216, 4.405, 11.018], [8.997, 8.416, 5.942], [4.189, 7.716, 5.972], [1.163, 9.28, 0.262], [5.927, 8.595, 3.31], [10.404, 7.083, 3.918], [1.362, 10.092, 2.931], [7.55, 5.484, 0.006], [5.658, 3.347, 1.908], [3.17, 3.895, 8.239], [7.598, 7.668, 8.003], [4.881, 6.79, 1.159], [0.82, 1.184, 5.446], [10.397, 10.158, 4.555], [4.551, 7.151, 8.751], [0.058, 10.385, 7.213], [6.69, 5.936, 3.037], [6.503, 7.861, 10.524], [7.805, 5.599, 5.98], [3.581, 2.192, 5.92], [9.214, 0.983, 6.124], [7.503, 0.783, 8.408], [7.582, 2.538, 11.041], [3.895, 6.382, 3.644], [8.458, 3.849, 2.073], [0.391, 2.045, 10.036], [2.097, 2.875, 3.261], [10.725, 3.442, 4.473], [5.004, 4.745, 6.011], [9.944, 9.653, 1.783], [6.382, 0.397, 5.738], [5.661, 2.713, 9.018], [4.777, 5.0, 10.571], [8.933, 3.272, 8.974], [9.981, 9.17, 10.049], [3.083, 2.632, 10.388], [2.528, 5.174, 5.855], [0.468, 3.849, 8.316], [2.215, 0.638, 0.836], [5.449, 9.353, 7.84], [0.97, 8.228, 5.643], [1.226, 6.305, 10.214], [5.166, 0.983, 0.316], [2.311, 8.651, 8.081], [2.779, 10.531, 6.082], [10.931, 1.136, 2.895], [6.829, 3.406, 4.326], [7.338, 2.986, 6.866], [3.483, 10.813, 9.856], [1.185, 5.018, 1.545], [2.11, 1.307, 8.004]], "Sr": [[3.572, 4.599, 1.58], [8.686, 7.263, 2.461], [3.082, 8.908, 4.005], [9.095, 6.793, 9.801], [1.046, 10.84, 9.559], [5.918, 9.943, 1.18], [0.857, 5.37, 3.898], [1.235, 6.179, 7.872], [6.563, 9.181, 5.532], [4.841, 0.485, 8.078], [5.084, 1.681, 3.969], [0.812, 2.549, 1.141], [8.926, 9.955, 8.184], [8.723, 1.885, 3.595], [9.741, 3.905, 6.637], [3.08, 7.858, 10.717]]}}, "run_times": ["melt and quench on the learned potential PET-MAD-S 1.6 (with VASP's single points, to correct its pressure), 6 runs (97 to 102 atoms): 9,338 to 9,883 s each on 4 vCPUs (AMD EPYC).", "r²SCAN+rVV10 relaxation in VASP, 6 runs (97 to 102 atoms): 390 to 1,935 s each on 16 vCPUs (AMD EPYC).", "r²SCAN response to a field in VASP, 4 runs (97 to 102 atoms): 804 to 1,548 s each on 16 vCPUs (AMD EPYC, Intel Xeon).", "r²SCAN+rVV10 force constants in VASP, 4 runs (97 to 102 atoms): 595 to 935 s each on 16 vCPUs (AMD EPYC, Intel Xeon).", "r²SCAN+rVV10 elastic constants in VASP, 6 runs (97 to 102 atoms): 807 to 1,334 s each on 16 vCPUs (AMD EPYC).", "HSE06 levels in VASP, 4 runs (97 to 102 atoms): 199 to 220 s each on 16 vCPUs (AMD EPYC, Intel Xeon).", "r²SCAN optical spectrum in VASP, 4 runs (97 to 102 atoms): 664 to 825 s each on 16 vCPUs (AMD EPYC).", "r²SCAN response to a field in VASP (again, by damped steps, as the Born charges had missed their sum rule) (102 atoms): 2,074 s on 16 vCPUs (Intel Xeon)."]}